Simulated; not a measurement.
{"title": "Co-reactant's ligand exchange, on α-cristobalite SiO₂(101) with 4.9 single silanols per nm²: first Co(iPr-amd)₂ binds at O–H and loses iPr-amd as HiPr-amd; and in this step HCOOH replaces the grafted group's iPr-amd with O₂CH, releasing HiPr-amd", "sort": "co-reactant's ligand exchange", "process": "Steps of this sort occur in a co-reactant's half-cycle of atomic layer deposition. These molecules and this surface are one of many combinations that were calculated for comparison, and need not be a working process.", "equation": "O–Co(iPr-amd)* + HCOOH → O–Co(O₂CH)* + HiPr-amd", "notation": "A star marks what is bound to the surface. The atoms before a grafted atom count the surface's hydrogens that its ligands have taken, and it may be bonded to more. iPr-amd is N,N'-diisopropylacetamidinato.", "surface": "α-cristobalite SiO₂(101) with 4.9 single silanols per nm², carrying the product of O–H* + Co(iPr-amd)₂ → O–Co(iPr-amd)* + HiPr-amd. As first prepared, its Co atom was bonded to one O and one OH of the face's own", "molecules": ["Co(iPr-amd)₂, bis(N,N'-diisopropylacetamidinato)cobalt", "HCOOH, formic acid", "HiPr-amd, N,N'-diisopropylacetamidine"], "series": [{"series": "on α-cristobalite SiO₂(101) with 4.9 single silanols per nm²: first M(iPr-amd)₂ binds at O–H and loses iPr-amd as HiPr-amd; and in this step HCOOH replaces the grafted group's iPr-amd with O₂CH, releasing HiPr-amd", "what_changes": "the central atom M", "here": "Co"}, {"series": "on α-cristobalite SiO₂(101) with 4.9 single silanols per nm²: first CoL₂ binds at O–H and loses L as HL; and in this step HCOOH replaces the grafted group's L with O₂CH, releasing HL", "what_changes": "the ligand L", "here": "iPr-amd"}, {"series": "on α-cristobalite SiO₂(101) with 4.9 single silanols per nm²: first Co(iPr-amd)₂ binds at O–H and loses iPr-amd as HiPr-amd; and in this step HY replaces the grafted group's iPr-amd with Y, releasing HiPr-amd", "what_changes": "the molecule HY", "here": "HCOOH"}], "method": {"slab": "The slab was cut from the bulk crystal, with two sheets of tetrahedra. Its lowest layers are held at the bulk's places, and their cut bonds are capped with H. Its top was annealed with the learned potential PET-MAD-S 1.6, and r²SCAN+rVV10 then chose among several forms. The cell has r²SCAN+rVV10's own lattice constants. For this record DFT relaxed all but the 40 held atoms of the slab's 139 (CoSi₃₂C₈H₃₂N₂O₆₄), in a periodic cell of 12.86 by 12.86 Å at 99° (1.63 nm²) that is 27.5 Å high.", "dft": "Plane-wave PAW DFT in our DFT code, with a cutoff of 540 eV (around which the plane waves fade out), the Γ point alone, Gaussian smearing of 0.01 eV and a dipole correction. Each gas is one molecule in a box, at the same cutoff. Structures were converged on r²SCAN+rVV10's own forces, to 0.03 eV/Å unless a doubt says otherwise, by our optimiser, in which a learned potential only chooses the next point. Each energy is then a single point with a search for lower electronic states, magnetic ones included. The values in HSE06-D3(BJ), rev-vdW-DF2, RPBE and ωB97M-V are such single points on r²SCAN+rVV10's structures, and not those methods' own minima or saddles. RPBE has no dispersion term, so can put a state that dispersion binds, as it does a large adsorbed molecule, far too high.", "search": "Paths were searched with the potential PET-MAD (PET-MAD-S 1.6, learned from r²SCAN without spin), with D3(BJ) added. From 4 choices of reacting atoms it relaxed 263 poses with the bonds half made, tried to climb from 37 of them to saddles, and drove the bonds from 20 other starts, and found 32 paths, repeats included. The choices were of these sorts: at the grafted Co, with the molecule's hydrogen going straight to the iPr-amd; at the grafted Co, with the acid's other oxygen binding. A second learned potential made 152 further searches for saddles and relaxed 200 poses of the adsorbed gas. The path that is given began as the second potential's proposal. 2 of the lowest paths were then tried in DFT. The record gives one that runs downhill from the gas if there is one, and otherwise the lowest, preferring those without side reactions. Each saddle has a negative curvature in DFT, and was followed down on both sides. A lower path, or another reaction altogether, may exist. Any barrier between the gas and the path's start wasn't searched for in DFT.", "zero_point_terms": "They are harmonic, from the vibrations of 16 atoms at and around the reacting bonds, with all the others held. Each is for r²SCAN+rVV10's own states, and needn't suit a method whose value is between others. None is given for a value whose free molecule isn't wholly among those atoms.", "warnings": "The optimiser's points go through the program's interface for dynamics, which can warn of a trajectory's energy whenever the search jumps to an unrelated structure. A real change of electronic state at a given structure shows against its single point, and is then listed as a doubt."}, "known_errors": ["This sort of step missed our check against measurements. Against 4 measured apparent activation energies, of silanes with silica's OH and of water with Al–CH₃, with zero-point terms added, r²SCAN+rVV10 was off by 0.27 eV on average (31% of their mean size), and too low in 2. On the same structures the error was 0.26 eV (30%) in HSE06-D3(BJ), 0.28 eV (33%) in rev-vdW-DF2, 0.48 eV (56%) in RPBE. Of 5 differences over 0.3 eV between those cases, r²SCAN+rVV10 had the right sign in 3, and was off by 0.45 eV (55%) on average. One reference was measured in supercritical CO₂, and one is our slope through two measured rates. No barrier of a metal precursor, or on a nitride, was checked. As a rough test of energies, one molecule's ligand exchanges in r²SCAN+rVV10 released this share of a whole cycle's measured heat, which includes the film's condensation: 72% for Al₂O₃.", "In 97 random steps of this kind, searched with one potential, a second search with twice the tries found a path more than 0.1 eV lower, or one with no barrier, in 16, where barriers averaged 0.9 eV. Three slower ones hadn't ended, and neither search can find a mechanism that wasn't among its routes.", "On our structures, mostly of non-metals, VASP's single points repeated 133 of r²SCAN+rVV10's barriers to 0.008 eV on average (1% of their mean size), and 159 reaction energies to 0.012 eV (1%). A finer k-mesh moved such values by under 0.01 eV on average (under 1%), and by 0.17 eV at most.", "Energies are electronic ones, extrapolated to no smearing, with no zero-point, thermal or entropy terms and no spin–orbit coupling. They hold for this slab and coverage, and the slab's size wasn't varied for this case."], "doubts": ["Some of these results are doubtful; see the notes after them."], "reacting_bonds": {"site_and_mechanism": "at the grafted Co, with the acid's other oxygen binding", "bonds_to_form": ["H143–N116", "Co112–O142"], "bonds_to_break": ["O140–H143"], "bonds_free_to_break_or_stay": ["Co112–N116", "Co112–N119"]}, "outcome": "One saddle was found on the path. The path's largest rise is from the path's end to the products apart.", "values": [{"quantity": "barrier", "definition": "The energy of the saddle less that of the path's start.", "eV": {"r²SCAN+rVV10": 0.16, "HSE06-D3(BJ)": 0.17, "rev-vdW-DF2": 0.18, "RPBE": 0.14, "ωB97M-V": 0.1}, "agreement": "The slab's 4 methods with dispersion span 0.08 eV, or 50% of r²SCAN+rVV10's value.", "zero_point_term_to_add_eV": {"r²SCAN+rVV10": -0.01}}, {"quantity": "saddle's energy from the gas", "definition": "The energy of the saddle less that of the reactants apart. It's negative where the saddle lies below the gas's level.", "eV": {"r²SCAN+rVV10": -0.59, "HSE06-D3(BJ)": -0.54, "rev-vdW-DF2": -0.5, "RPBE": -0.06, "ωB97M-V": -0.53}, "agreement": "The slab's 4 methods with dispersion agree on the sign, and span 0.09 eV, or 15% of r²SCAN+rVV10's value. RPBE, without dispersion, has the same sign as r²SCAN+rVV10.", "zero_point_term_to_add_eV": {"r²SCAN+rVV10": 0.0}}, {"quantity": "reverse barrier", "definition": "The energy of the saddle less that of the path's end.", "eV": {"r²SCAN+rVV10": 0.89, "HSE06-D3(BJ)": 0.82, "rev-vdW-DF2": 0.81, "RPBE": 0.8, "ωB97M-V": 0.88}, "agreement": "The slab's 4 methods with dispersion span 0.08 eV, or 9% of r²SCAN+rVV10's value.", "zero_point_term_to_add_eV": {"r²SCAN+rVV10": -0.08}}, {"quantity": "largest rise", "definition": "Each method's own largest rise from one state to a later one, between the reactants and the products, among the states that it calculated. In r²SCAN+rVV10 it's from the path's end to the products apart.", "eV": {"r²SCAN+rVV10": 1.74, "HSE06-D3(BJ)": 1.65, "rev-vdW-DF2": 1.64, "RPBE": 0.36, "ωB97M-V": 1.67}, "agreement": "The slab's 4 methods with dispersion span 0.10 eV, or 6% of r²SCAN+rVV10's value."}, {"quantity": "adsorption energy", "definition": "The energy of the path's start less that of the reactants apart. It's negative where the gas binds, before it reacts. Only places near the reacting sites were searched.", "eV": {"r²SCAN+rVV10": -0.75, "HSE06-D3(BJ)": -0.71, "rev-vdW-DF2": -0.68, "RPBE": -0.2, "ωB97M-V": -0.64}, "agreement": "The slab's 4 methods with dispersion agree on the sign, and span 0.11 eV, or 15% of r²SCAN+rVV10's value. RPBE, without dispersion, has the same sign as r²SCAN+rVV10.", "zero_point_term_to_add_eV": {"r²SCAN+rVV10": 0.01}}, {"quantity": "reaction energy", "definition": "The energy of the products apart less that of the reactants apart. It's negative where the step releases energy. The surface after was relaxed from this path's end, and may not be in its lowest form.", "eV": {"r²SCAN+rVV10": 0.26, "HSE06-D3(BJ)": 0.3, "rev-vdW-DF2": 0.34, "RPBE": -0.5, "ωB97M-V": 0.25}, "agreement": "The slab's 4 methods with dispersion agree on the sign, and span 0.09 eV, or 35% of r²SCAN+rVV10's value. RPBE, without dispersion, has the opposite sign to r²SCAN+rVV10."}, {"quantity": "reaction energy to the lowest product found", "definition": "The same equation's energy, to the lowest product of a separate search over sites and conformers, which a learned potential proposed and DFT relaxed. No path to that product was calculated. This case's series take this value. Its route or site, before it relaxed: at the grafted Co, with the acid's other oxygen binding. In it Co112 is bonded to O98, O142, O140, O104 and C141; O140 is bonded to C141 and Co112; O142 is bonded to C141 and Co112.", "eV": {"r²SCAN+rVV10": 0.04, "HSE06-D3(BJ)": 0.06, "rev-vdW-DF2": 0.09, "RPBE": -0.63, "ωB97M-V": 0.02}, "agreement": "The slab's 4 methods with dispersion agree on the sign, and span 0.07 eV. RPBE, without dispersion, has the opposite sign to r²SCAN+rVV10."}, {"quantity": "reaction energy before anything leaves", "definition": "The energy of the path's end less that of the reactants apart.", "eV": {"r²SCAN+rVV10": -1.48, "HSE06-D3(BJ)": -1.36, "rev-vdW-DF2": -1.31, "RPBE": -0.86, "ωB97M-V": -1.42}, "agreement": "The slab's 4 methods with dispersion agree on the sign, and span 0.17 eV, or 11% of r²SCAN+rVV10's value. RPBE, without dispersion, has the same sign as r²SCAN+rVV10.", "zero_point_term_to_add_eV": {"r²SCAN+rVV10": 0.07}}, {"quantity": "desorption energy of what leaves", "definition": "The energy of the products apart less that of the path's end. It includes the surface's relaxation afterwards, and no barrier to it was searched for.", "eV": {"r²SCAN+rVV10": 1.74, "HSE06-D3(BJ)": 1.65, "rev-vdW-DF2": 1.64, "RPBE": 0.36, "ωB97M-V": 1.67}, "agreement": "The slab's 4 methods with dispersion agree on the sign, and span 0.10 eV, or 6% of r²SCAN+rVV10's value. RPBE, without dispersion, has the same sign as r²SCAN+rVV10."}], "rate_constants": {"about": "log₁₀ of rates in s⁻¹ over one saddle at one site, by harmonic transition-state theory. Each takes its method's energies, and r²SCAN+rVV10's quantum vibrations of the atoms that the zero-point terms cover, with those under 50 cm⁻¹ raised to that. The spread is that of the methods with dispersion. It isn't the whole error, since tunnelling, other paths, anharmonic motion and the other atoms' entropy are left out. None is given where a barrier is too low for the theory, or from a molecule that the method binds by under 3kT. They haven't been checked against measurements, and aren't rates of growth or etching.", "tables": [{"of": "From the path's start over the saddle. The molecule can desorb instead, so this doesn't rank gases by how readily they react. The products lie above this saddle, so the whole step can be far slower.", "rates": [{"celsius": 100, "log10_per_second": {"r²SCAN+rVV10": 10.8, "HSE06-D3(BJ)": 10.6, "rev-vdW-DF2": 10.4, "RPBE": 11.0, "ωB97M-V": 11.6}, "spread_in_decades": 1.2}, {"celsius": 200, "log10_per_second": {"r²SCAN+rVV10": 11.3, "HSE06-D3(BJ)": 11.1, "rev-vdW-DF2": 11.0, "RPBE": 11.5, "ωB97M-V": 11.9}, "spread_in_decades": 0.9}, {"celsius": 300, "log10_per_second": {"r²SCAN+rVV10": 11.6, "HSE06-D3(BJ)": 11.5, "rev-vdW-DF2": 11.4, "RPBE": 11.8, "ωB97M-V": 12.1}, "spread_in_decades": 0.7}, {"celsius": 400, "log10_per_second": {"r²SCAN+rVV10": 11.8, "HSE06-D3(BJ)": 11.7, "rev-vdW-DF2": 11.7, "RPBE": 12.0, "ωB97M-V": null}}]}, {"of": "Backwards from the path's end over the saddle. The molecule can desorb instead, so this doesn't rank gases by how readily they react.", "rates": [{"celsius": 100, "log10_per_second": {"r²SCAN+rVV10": 1.8, "HSE06-D3(BJ)": 2.8, "rev-vdW-DF2": 2.9, "RPBE": 3.0, "ωB97M-V": 1.9}, "spread_in_decades": 1.1}, {"celsius": 200, "log10_per_second": {"r²SCAN+rVV10": 4.2, "HSE06-D3(BJ)": 5.0, "rev-vdW-DF2": 5.0, "RPBE": 5.1, "ωB97M-V": 4.3}, "spread_in_decades": 0.8}, {"celsius": 300, "log10_per_second": {"r²SCAN+rVV10": 5.7, "HSE06-D3(BJ)": 6.4, "rev-vdW-DF2": 6.4, "RPBE": 6.5, "ωB97M-V": 5.8}, "spread_in_decades": 0.7}, {"celsius": 400, "log10_per_second": {"r²SCAN+rVV10": 6.8, "HSE06-D3(BJ)": 7.4, "rev-vdW-DF2": 7.4, "RPBE": 7.5, "ωB97M-V": 6.9}, "spread_in_decades": 0.6}]}]}, "states": {"about": "All of these are r²SCAN+rVV10's, unless a key names another method. An atom's number is its place in the cell, and a bonded neighbour is any atom within about 1.3 times the sum of the covalent radii, which at a saddle can be a mere contact. Energies count from the surface before the step, with any arriving gas far away. An imaginary wavenumber is from DFT's curvature along a direction that the optimiser's model gave, so its size is a lower limit. Stiff vibrations are the harmonic ones above 1300 cm⁻¹, of the atoms around the reacting bonds alone. Atoms' moments are Hirshfeld's. A slab's gap and edges are those of the whole thin slab at its k-points, surface states and underside included, so they aren't the material's own. Where a molecule has no bound empty level, its LUMO is a state of its box. The dipole is the whole cell's, and is positive where its positive end is on top.", "in_order": [{"state": "the surface before the step", "is": "a minimum", "lengths_Å": {"Co112–N116": 1.99, "Co112–N119": 2.05}, "stiff_vibrations_per_cm": [1303, 1313, 1351, 1438, 1514, 2959, 3030, 3665], "bonded_neighbours_Å": {"Co112": "O98 1.86, O104 2.14, N116 1.99, N119 2.05", "N116": "C117 1.32, C114 1.45, Co112 1.99", "N119": "C117 1.35, C120 1.47, Co112 2.05"}, "bader_charges_e": {"Co112": 1.29, "N116": -1.3, "N119": -1.26}, "moments_muB": {"cell": 3.0, "Co112": 2.63}, "gap_eV": {"r²SCAN+rVV10": 2.1, "HSE06-D3(BJ)": 4.24}, "band_edges_from_the_vacuum_eV": {"r²SCAN+rVV10": {"highest_filled": -4.55, "lowest_empty": -2.45}, "HSE06-D3(BJ)": {"highest_filled": -5.48, "lowest_empty": -1.24}}, "dipole_e_Å": 0.5}, {"state": "the arriving gas", "is": "a molecule of CH₂O₂", "lengths_Å": {"O140–H143": 0.97}, "stiff_vibrations_per_cm": [1303, 1405, 1809, 3031, 3708], "bonded_neighbours_Å": {"O140": "H143 0.97, C141 1.34", "O142": "C141 1.20", "H143": "O140 0.97"}, "bader_charges_e": {"O140": -1.15, "O142": -1.21, "H143": 0.59}, "homo_lumo_gap_eV": {"r²SCAN+rVV10": 6.06, "HSE06-D3(BJ)": 7.47}}, {"state": "the path's start", "is": "a minimum", "energy_eV": -0.75, "lengths_Å": {"H143–N116": 1.66, "Co112–O142": 3.81, "O140–H143": 1.03, "Co112–N116": 2.04, "Co112–N119": 2.04}, "bonded_neighbours_Å": {"Co112": "O98 1.86, O104 2.03, N116 2.04, N119 2.04", "N116": "C117 1.35, C114 1.47, Co112 2.04", "N119": "C117 1.33, C120 1.47, Co112 2.04", "O140": "H143 1.03, C141 1.30", "O142": "C141 1.22", "H143": "O140 1.03"}, "bader_charges_e": {"Co112": 1.3, "N116": -1.25, "N119": -1.29, "O140": -1.22, "O142": -1.24, "H143": 0.62, "sum over the atoms from the gas": -0.04}, "moments_muB": {"cell": 3.0, "Co112": 2.62}, "gap_eV": {"r²SCAN+rVV10": 2.0, "HSE06-D3(BJ)": 4.35}, "dipole_e_Å": 0.77}, {"state": "the saddle", "is": "a saddle", "energy_eV": -0.59, "lengths_Å": {"H143–N116": 1.64, "Co112–O142": 2.88, "O140–H143": 1.03, "Co112–N116": 2.04, "Co112–N119": 2.06}, "angles_deg": {"O140–H143–N116": 176, "Co112–N116–H143": 99, "N116–Co112–O142": 84, "N119–Co112–O142": 94}, "imaginary_wavenumber_per_cm": 53, "bonded_neighbours_Å": {"Co112": "O98 1.87, O104 2.08, N116 2.04, N119 2.06", "N116": "C117 1.36, C114 1.47, Co112 2.04", "N119": "C117 1.32, C120 1.47, Co112 2.06", "O140": "H143 1.03, C141 1.31", "O142": "C141 1.22", "H143": "O140 1.03"}, "bader_charges_e": {"Co112": 1.31, "N116": -1.25, "N119": -1.3, "O140": -1.21, "O142": -1.26, "H143": 0.61}, "moments_muB": {"cell": 3.0, "Co112": 2.64}, "gap_eV": {"r²SCAN+rVV10": 2.09, "HSE06-D3(BJ)": 4.53}, "dipole_e_Å": 0.63}, {"state": "the path's end", "is": "a minimum", "energy_eV": -1.48, "lengths_Å": {"H143–N116": 1.03, "Co112–O142": 1.92, "O140–H143": 1.81, "Co112–N116": 3.02, "Co112–N119": 1.97}, "bonded_neighbours_Å": {"Co112": "O98 1.92, O142 1.92, O104 2.15, N119 1.97", "N116": "H143 1.03, C117 1.34, C114 1.46", "N119": "C117 1.32, C120 1.48, Co112 1.97", "O140": "C141 1.23", "O142": "C141 1.28, Co112 1.92", "H143": "N116 1.03"}, "bader_charges_e": {"Co112": 1.32, "N116": -1.28, "N119": -1.27, "O140": -1.27, "O142": -1.24, "H143": 0.49}, "moments_muB": {"cell": 3.0, "Co112": 2.61}, "gap_eV": {"r²SCAN+rVV10": 2.28, "HSE06-D3(BJ)": 4.69}, "dipole_e_Å": 0.49}, {"state": "the surface after the step", "is": "a minimum", "lengths_Å": {"Co112–O142": 2.06}, "stiff_vibrations_per_cm": [1322, 1390, 1572, 3045, 3776], "bonded_neighbours_Å": {"Co112": "O98 1.86, O140 2.04, O142 2.06, O104 2.10", "O140": "C141 1.26, Co112 2.04", "O142": "C141 1.27, Co112 2.06"}, "bader_charges_e": {"Co112": 1.36, "O140": -1.21, "O142": -1.25}, "moments_muB": {"cell": 3.0, "Co112": 2.68}, "gap_eV": {"r²SCAN+rVV10": 2.35, "HSE06-D3(BJ)": 5.05}, "band_edges_from_the_vacuum_eV": {"r²SCAN+rVV10": {"highest_filled": -5.92, "lowest_empty": -3.58}, "HSE06-D3(BJ)": {"highest_filled": -7.52, "lowest_empty": -2.47}}, "dipole_e_Å": 0.04, "other_bonds_since_the_reactants": "Co112–O140 formed"}, {"state": "the leaving gas", "is": "a molecule of C₈H₁₈N₂", "lengths_Å": {"H143–N116": 1.01}, "stiff_vibrations_per_cm": [1349, 1366, 1513, 1669, 2943, 3055, 3608], "bonded_neighbours_Å": {"N116": "H143 1.01, C117 1.37, C114 1.46", "N119": "C117 1.28, C120 1.45", "H143": "N116 1.01"}, "bader_charges_e": {"N116": -1.21, "N119": -1.26, "H143": 0.38}, "homo_lumo_gap_eV": {"r²SCAN+rVV10": 4.92, "HSE06-D3(BJ)": 5.2}}]}, "structures": {"about": "Positions in Å of the reacting groups and the atoms that hold them, with the vacuum along +z. The slab is periodic in its plane, so two bonded atoms may be printed a cell apart. The minima and saddles are r²SCAN+rVV10's.", "the path's start": "O98 1.43 11.29 13.86; O104 4.69 11.64 14.15; Co112 2.82 12.09 14.79; C113 1.78 9.84 17.35; C114 1.79 11.31 17.72; C115 0.39 11.91 17.58; N116 2.73 12.00 16.83; C117 2.99 13.32 16.92; C118 3.01 14.06 18.23; N119 3.24 13.86 15.73; C120 4.07 15.05 15.48; C121 5.52 14.83 15.90; C122 3.51 16.36 16.04; H123 1.46 9.72 16.32; H124 1.10 9.28 18.00; H125 2.78 9.40 17.46; H126 2.12 11.42 18.77; H127 -0.32 11.38 18.22; H128 0.37 12.97 17.85; H129 0.06 11.82 16.54; H130 2.25 14.83 18.24; H131 2.85 13.38 19.06; H132 3.97 14.55 18.37; H133 4.07 15.15 14.39; H134 6.13 15.66 15.56; H135 5.62 14.76 16.99; H136 5.91 13.91 15.46; H137 4.04 17.20 15.57; H138 2.45 16.47 15.81; H139 3.65 16.45 17.11; O140 5.00 10.90 17.70; C141 5.90 10.27 17.00; O142 5.96 10.17 15.79; H143 4.20 11.31 17.18; H144 6.65 9.80 17.65", "the saddle": "O98 1.46 11.30 13.87; O104 4.63 11.66 14.13; Co112 2.78 11.97 15.01; C113 0.48 10.41 17.27; C114 0.62 11.92 17.38; C115 -0.49 12.62 16.61; N116 1.93 12.30 16.84; C117 2.38 13.58 16.86; C118 2.11 14.51 17.99; N119 3.10 13.85 15.78; C120 4.07 14.93 15.58; C121 5.39 14.57 16.27; C122 3.62 16.34 15.95; H123 0.56 10.11 16.22; H124 -0.49 10.09 17.66; H125 1.26 9.89 17.84; H126 0.56 12.20 18.44; H127 -1.47 12.33 16.98; H128 -0.40 13.71 16.69; H129 -0.42 12.35 15.55; H130 1.59 15.41 17.64; H131 1.50 14.03 18.76; H132 3.04 14.84 18.44; H133 4.25 14.92 14.50; H134 6.16 15.31 16.02; H135 5.27 14.56 17.35; H136 5.74 13.59 15.95; H137 4.30 17.05 15.48; H138 2.61 16.55 15.58; H139 3.64 16.52 17.02; O140 3.67 11.02 18.42; C141 4.70 10.59 17.75; O142 4.87 10.73 16.56; H143 3.02 11.50 17.78; H144 5.42 10.06 18.39", "the path's end": "O98 1.41 11.56 13.79; O104 4.70 11.40 14.09; Co112 2.80 11.43 15.10; C113 -1.02 11.61 18.29; C114 -0.44 12.87 17.68; C115 -1.35 13.43 16.59; N116 0.88 12.56 17.13; C117 1.90 13.40 16.96; C118 1.75 14.77 17.55; N119 2.95 12.99 16.28; C120 4.25 13.70 16.30; C121 4.78 13.99 17.71; C122 4.32 14.90 15.36; H123 -1.13 10.83 17.53; H124 -2.00 11.82 18.72; H125 -0.37 11.21 19.07; H126 -0.32 13.62 18.47; H127 -2.34 13.66 16.99; H128 -0.93 14.35 16.17; H129 -1.47 12.70 15.79; H130 0.80 15.20 17.23; H131 1.74 14.72 18.64; H132 2.54 15.44 17.23; H133 4.94 12.96 15.89; H134 5.84 14.24 17.65; H135 4.28 14.83 18.19; H136 4.67 13.11 18.35; H137 5.35 15.26 15.30; H138 4.00 14.63 14.36; H139 3.70 15.74 15.69; O140 1.15 9.78 16.68; C141 2.17 9.16 16.36; O142 3.17 9.65 15.73; H143 1.01 11.58 16.84; H144 2.27 8.09 16.63"}, "notes_on_the_results": {"doubts": ["The path was built on another form of the surface, to which the potential relaxed it. In DFT that lies 0.41 eV above the prepared one, whose place it takes as the reference.", "The search met a form of the surface 0.41 eV below the one that it began from, and energies count from the lower. A state that doesn't share that form may be too high by about as much.", "Another proposed path, which might be lower, came to nothing in DFT. The path has a hump, at which no saddle was found."]}, "run_times": ["search for the lowest product with the learned potential PET-MAD and D3(BJ), 2 runs (144 to 167 atoms): 849 to 1,421 s each on 16 vCPUs (AMD EPYC).", "first guesses at the step's saddles with the learned potential PET-MAD and D3(BJ), 2 runs (144 to 167 atoms): 544 to 928 s each on 16 vCPUs (AMD EPYC).", "relaxations with a learned potential, and not DFT, 3 runs (116 to 144 atoms): 27 to 62 s each on one shared H100.", "checks of the proposed structures with the learned potential PET-MAD and D3(BJ), 3 runs (144 to 167 atoms): 275 to 658 s each on 8 vCPUs (AMD EPYC).", "r²SCAN+rVV10 relaxation in our DFT code, with the learned potential PET-MAD choosing the steps, 17 runs (112 to 144 atoms): 32 to 2,008 s each on 16 vCPUs (AMD EPYC, Intel Xeon).", "r²SCAN+rVV10 single point in our DFT code, with a search for lower electronic states, 20 runs (112 to 144 atoms): 43 to 576 s each on 16 vCPUs (AMD EPYC, Intel Xeon, Intel Xeon 6975P-C).", "r²SCAN+rVV10 relaxation of a molecule in our DFT code, with the learned potential PET-MAD choosing the steps, 2 runs (55 atoms): 371 to 1,177 s each on 16 vCPUs (AMD EPYC).", "r²SCAN+rVV10 single point of a molecule in our DFT code, with a search for lower electronic states (55 atoms): 146 s on 16 vCPUs (Intel Xeon).", "search for the step's paths with the learned potential PET-MAD and D3(BJ) (144 atoms): 9,907 s on 16 vCPUs (AMD EPYC).", "searches for saddles and their ends with a learned potential, and not DFT, 3 runs (144 atoms): 47 to 297 s each on one shared H100.", "turning groups about their bonds, with no energies: 5 s on 4 vCPUs (AMD EPYC).", "r²SCAN+rVV10 relaxation of a molecule in our DFT code, with the learned potential PET-MAD choosing the steps, 3 runs (5 to 28 atoms): 24 to 68 s each on 8 vCPUs (AMD EPYC, Intel Xeon).", "r²SCAN+rVV10 single point of a molecule in our DFT code, with a search for lower electronic states, 3 runs (5 to 28 atoms): 16 to 87 s each on 8 vCPUs (AMD EPYC, AMD EPYC 9755).", "r²SCAN+rVV10 search for saddles and their ends in our DFT code, with the learned potential PET-MAD choosing the steps (144 atoms): 47,044 s on 16 vCPUs (Intel Xeon).", "rev-vdW-DF2 single point in our DFT code, with a search for lower electronic states, 2 runs (116 to 139 atoms): 110 to 113 s each on 16 vCPUs (AMD EPYC, Intel Xeon 6975P-C).", "RPBE single point in our DFT code, with a search for lower electronic states, 2 runs (116 to 139 atoms): 80 to 87 s each on 16 vCPUs (AMD EPYC, Intel Xeon).", "HSE06-D3(BJ) single point in our DFT code, with a search for lower electronic states, 2 runs (116 to 139 atoms): 21 to 28 s each on one H100.", "ωB97M-V single point in our DFT code, with a search for lower electronic states, 2 runs (116 to 139 atoms): 58 to 71 s each on one H100.", "rev-vdW-DF2 single point of a molecule in our DFT code, with a search for lower electronic states, 2 runs (5 to 28 atoms): 10 to 62 s each on 8 vCPUs (AMD EPYC, Intel Xeon).", "RPBE single point of a molecule in our DFT code, with a search for lower electronic states, 2 runs (5 to 28 atoms): 7 to 24 s each on 8 vCPUs (AMD EPYC, Intel Xeon).", "HSE06-D3(BJ) single point of a molecule in our DFT code, with a search for lower electronic states (5 atoms): 16 s on 8 vCPUs (AMD EPYC).", "ωB97M-V single point of a molecule in our DFT code, with a search for lower electronic states (5 atoms): 42 s on 8 vCPUs (AMD EPYC).", "HSE06-D3(BJ) single point of a molecule in our DFT code, with a search for lower electronic states (28 atoms): 18 s on one H100.", "ωB97M-V single point of a molecule in our DFT code, with a search for lower electronic states (28 atoms): 17 s on one H100.", "rev-vdW-DF2 single points on 4 structures in our DFT code, with a search for lower electronic states (144 atoms): 493 s on 16 vCPUs (AMD EPYC).", "RPBE single points on 4 structures in our DFT code, with a search for lower electronic states (144 atoms): 302 s on 16 vCPUs (AMD EPYC).", "HSE06-D3(BJ) single points on 4 structures in our DFT code, with a search for lower electronic states (144 atoms): 92 s on one H100.", "ωB97M-V single points on 4 structures in our DFT code, with a search for lower electronic states (144 atoms): 244 s on one H100.", "r²SCAN+rVV10 force constants by finite differences in our DFT code, 5 runs (116 to 144 atoms): 1,088 to 4,241 s each on 16 vCPUs (AMD EPYC, Intel Xeon).", "r²SCAN+rVV10 force constants by finite differences in our DFT code, 2 runs (5 to 28 atoms): 65 to 804 s each on 8 vCPUs (AMD EPYC, AMD EPYC 9755)."]}